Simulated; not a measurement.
{"formula": "Li2MgGeBr6", "space_group": "R3", "property": "band gap", "method": {"name": "HSE06, without phonons or spin–orbit coupling, but for the values that name the coupling", "program": "dft"}, "notes": ["HSE06's band edges were sought on its k-mesh, at points where the ground state's bands lie at or near their edges, and where its own levels pointed to a narrower gap. So a place that symmetry doesn't fix is usually taken from those bands, and is only rough.", "Coordinates of k are in the reciprocal axes of the conventional cell."], "structure": {"cell": {"a": 6.769, "c": 18.726}, "sites": [["Li", "3a", 0, 0, 0], ["Li", "3a", 0, 0, 0.4948], ["Mg", "3a", 0, 0, 0.6852], ["Ge", "3a", 0, 0, 0.1874], ["Br", "9b", 0.0107, 0.6941, 0.5938], ["Br", "9b", 0.009, 0.3405, 0.7569]], "relaxed_in": "r²SCAN+rVV10", "starting_structure": "a calculated one from the Alexandria database"}, "values": {"band_gap_eV": 4.13, "gap_type": "indirect", "valence_top_at": "near k = (0.3, −0.2, 0.41)", "conduction_bottom_at": "zone-boundary point k = (0.5, 0, 0.5)", "least_direct_gap_eV": 4.26, "least_direct_gap_at": "near k = (0.37, −0.12, 0.4)", "band_gap_with_spin_orbit_eV": 4.06}, "ground_state": {"method": "r²SCAN+rVV10", "program": "dft", "energy_above_hull_meV_per_atom": 37, "band_gap_eV": 3.61, "magnetic_order": "none"}, "notes_on_the_results": {"notes": ["The gap with spin–orbit coupling is HSE06's, less the 0.07 eV that the coupling takes from the gap in r²SCAN on this structure."], "on_the_method": {"known_error": "In our tests on ten ionic halides to which it gave 4 to 6 eV, HSE06 was 1.1 to 2.6 eV narrower than the measured band gap."}}, "run_times": {"this_property": ["HSE06 single point with band energies (10 atoms, 25 k-points, bands at 5 k-points): 26 s on 16 vCPUs (Intel Xeon).", "r²SCAN single point, 2 runs (10 atoms): 9 s (50 k-points) and 19 s (196 k-points) on 4 vCPUs (Intel Xeon).", "r²SCAN single point with band energies, 3 runs (10 atoms, 50 k-points): from 15 s (bands at 37 k-points) to 19 s (bands at 42 k-points) on 4 vCPUs (Intel Xeon), summing to 49 s.", "r²SCAN+SOC single point with band energies (10 atoms, 50 k-points, with a search for the band edges over many further k-points): 24 s on 16 vCPUs (Intel Xeon).", "Together these used 18 vCPU-minutes.", "Of these, the runs added for a study of the band edges with spin–orbit coupling (methods run: r²SCAN, r²SCAN+SOC) used 12 vCPU-minutes.", "A calculation may also rest on runs that weren't added for it."]}}